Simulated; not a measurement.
{"formula": "Ca2Ag3GaGe4", "space_group": "P-4m2", "property": "relaxed structure and formation energy", "method": {"name": "r²SCAN", "program": "dft", "known_error": "On alloys and other crystals with few anions or none in our tests, it missed measured formation enthalpies by 0.05 eV per atom and volumes by 1.5% on average. Its competing phases and elements may have used any of our builds. Put on one zero, their energies agreed within 0.13 meV per atom in nine of ten, but about one magnetic run in fifty ended in another state."}, "notes": ["A learned potential took the relaxation's first steps, and DFT finished it. No distortion of lower symmetry was looked for, except any that an order of spins or orbitals brings, so the crystal may be unstable against one.", "The hull is built from a list of measured and predicted phases of these elements, in the same method. Most of those were relaxed by a learned potential and then loosely by DFT, which in a few left the potential's cell as it was.", "In our tests the cohesive energies of 22 transition metals missed by 0.4 eV per atom on average, and a compound carries its elements' errors in proportion.", "The states at the Fermi level are averaged over about 0.1 eV.", "A label such as Ag1 counts that element's sites, in the structure's order.", "The formation energy is relative to fcc Ca, fcc Ag, α-Ga and diamond Ge.", "Our list of phases has no other structure of this formula, so none was compared."], "structure": {"cell": {"a": 4.206, "c": 11.532}, "sites": [["Ca", "2g", 0, 0.5, 0.2474], ["Ag", "1a", 0, 0, 0], ["Ag", "2g", 0, 0.5, 0.6438], ["Ga", "1b", 0.5, 0.5, 0], ["Ge", "1c", 0.5, 0.5, 0.5], ["Ge", "1d", 0, 0, 0.5], ["Ge", "2g", 0, 0.5, 0.862]], "relaxed_in": "r²SCAN", "before_relaxation": {"source": "a guess, made by putting other elements into a known structure and scaling its cell", "space_group": "P-4m2", "cell": {"a": 4.274, "c": 11.498}, "sites": [["Ca", "2g", 0, 0.5, 0.2532], ["Ag", "1a", 0, 0, 0], ["Ag", "2g", 0, 0.5, 0.6366], ["Ga", "1b", 0.5, 0.5, 0], ["Ge", "1c", 0.5, 0.5, 0.5], ["Ge", "1d", 0, 0, 0.5], ["Ge", "2g", 0, 0.5, 0.8572]]}}, "values": {"formation_energy_eV_per_atom": -0.274, "energy_above_hull_meV_per_atom": 82, "cohesive_energy_eV_per_atom": 3.39, "band_gap_eV": 0.0, "states_at_fermi_level_per_eV_per_atom": 0.25, "unenhanced_sommerfeld_coefficient_mJ_per_K2_per_mol_of_atoms": 0.58, "density_g_per_cm3": 6.22, "volume_Å3_per_atom": 20.4, "magnetic_order": "none", "dimensions_of_bonding": 3, "is_polar": false, "nearest_neighbours_Å": {"Ag–Ge": 2.52, "Ga–Ge": 2.64, "Ca–Ag": 3.23}, "neighbours": {"Ca": "6 Ag (4 at 3.23 and 2 at 3.54 Å), 8 Ge (4 at 3.23 and 4 at 3.59 Å) and 2 Ga at 3.54 Å", "Ag1": "4 Ge at 2.64 Å, 4 Ga at 2.97 Å and 4 Ca at 3.54 Å", "Ag2": "5 Ge (1 at 2.52 and 4 at 2.68 Å) and 4 Ca at 3.23 Å", "Ga": "4 Ge at 2.64 Å, 4 Ag at 2.97 Å and 4 Ca at 3.54 Å", "Ge1 and Ge2": "4 Ag at 2.68 Å, 4 Ge at 2.97 Å and 4 Ca at 3.59 Å [distorted cuboctahedron]", "Ge3": "3 Ag (1 at 2.52 and 2 at 2.64 Å), 2 Ga at 2.64 Å and 4 Ca at 3.23 Å"}, "lowest_mixture_of_other_formulas": [{"formula": "CaGe2", "space_group": "R-3m", "share_of_atoms": 0.4, "formation_energy_eV_per_atom": -0.56, "structure_is_from": "the Materials Project"}, {"formula": "Ag", "share_of_atoms": 0.3}, {"formula": "CaGa2Ge3", "space_group": "Cmc2_1", "share_of_atoms": 0.2, "formation_energy_eV_per_atom": -0.354, "structure_is_by_analogy": true}, {"formula": "CaGaGe", "space_group": "P6_3/mmc", "share_of_atoms": 0.1, "formation_energy_eV_per_atom": -0.619, "structure_is_from": "the Materials Project"}], "energy_above_that_mixture_meV_per_atom": 82}, "notes_on_the_results": {"notes": ["No lower state came from starting with parallel spins."]}, "run_times": {"relaxation_and_ground_state": ["The learned potential PET-MAD, first guess at the structure, which DFT may not use (10 atoms): 9 s on 4 vCPUs (Intel Xeon).", "r²SCAN single point, 5 runs (10 atoms): from 11 s (144 k-points, light settings) to 22 s (432 k-points) on 4 vCPUs (AMD EPYC), summing to 81 s.", "r²SCAN relaxation (10 atoms, 196 k-points, 6 steps): 14 s on 16 vCPUs (AMD EPYC).", "r²SCAN single point with band energies (10 atoms, 256 k-points, bands at 121 k-points): 18 s on 16 vCPUs (AMD EPYC).", "Together these used 15 vCPU-minutes."]}}